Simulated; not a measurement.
{"case": "Se in place of Ge or Si at the interface of SiO₂ on Si₀.₇₅Ge₀.₂₅(001)", "method": "The results below are calculated by density functional theory, and not measured. Each follows the name of its functional. The learned potential PET-MAD relaxed 351 starting structures. From its lowest, undistorted sites, forms found in other regions and displacements of the best, r²SCAN in our DFT code (PAW, 500 eV, Gaussian smearing of 0.1 eV) relaxed 45 to 0.02 eV/Å on a shifted 3×3 k-mesh, and gave the listed sites' values on 5×5. The slab has a dipole correction. Its two ends are held, at the distance that PET-MAD's relaxation or else the clean cell gave, unless r²SCAN's stress across it was over 0.3 GPa and so reset that. HSE06, also in our DFT code, ran on the whole cell at r²SCAN's structures. Its value is its difference from r²SCAN on 3×3, added to r²SCAN's. Taking that on 2×2 instead moves the energies and shifts that are given by up to 0.01 eV. For the lower density, only each region's lowest site, and any undistorted rival of a distorted one, were relaxed again by r²SCAN in a wider cell, with spin where they had it and values on 3×3. The meshes leave a change of under about 0.03 eV between the densities unresolved. A site has spin only where a moment is given. Nothing has spin–orbit coupling.", "check_against_measurements": "This method failed its check against measurements: at Si/SiO₂, r²SCAN missed six segregation energies from silicon's interior by 0.46 eV (root mean square), binding all five donors and acceptors 0.4 to 0.5 eV too weakly, and HSE06 did no better. Four energies that involve the oxide's interior put the dopant 2.5 to 4.6 eV too high there, and five potential steps missed measured changes in the band offset, mostly at unknown densities of dopant, by 1.06 eV, against 0.64 eV for guessing no change. No measurement tested the offsets themselves, which site is lowest, or any interface but SiO₂ on Si and on SiC.", "numerical_checks": "In 13 cases at insulators, r²SCAN single points in VASP came within 0.06 eV of our DFT code's for one segregation energy each and any shift, and a finer k-mesh moved those by up to 0.03 eV. A longer search found one lower site for that energy, of N by 0.18 eV, and a form of Se in Si that only a dense sheet can take.", "limits": "This is one ordered interface at 0 K, with one dopant atom in each cell. It has no steps, dislocations, vacancies, clusters or second phases, which can dominate a real sample, and nothing tests whether so much of the dopant would dissolve.", "interface": "Calculated figures here are r²SCAN's, unless another method is named. The slab has 29 Å of Si₀.₇₅Ge₀.₂₅(001), at r²SCAN's lattice constant (a = 5.495 Å), under 17 Å of SiO₂. The Si₀.₇₅Ge₀.₂₅ is an ordered stand-in for the random alloy, in which every atom has one Ge and three Si neighbours. Its planes come in pairs, alternately of pure Si and half Ge, and it ends in one plane of pure Si, so no Ge bonds to O. The oxide is one small network of SiO₄ tetrahedra, of about 2.2 g/cm³ on average, which stands in for the glass but repeats with the cell. The middle of its widest cage is about 3.0 Å from the nearest atom. No bond dangles, and hydrogen closes both outer faces. The cell has four Si atoms that bond both to O and to the semiconductor, with which they are counted. They lie in one plane, and each has two O neighbours. Two O atoms each bridge two of them. It is from 144 networks that were annealed by switching bonds under a model of springs. Of the denser ones, the learned potential PET-MAD picked and annealed four of low energy, and r²SCAN's energies chose among those. A real interface has many local structures, and this is only one. It was relaxed in r²SCAN with its top free, and its outer atoms at both ends are held from then on. Two dozen coolings of 3 ps with PET-MAD, which began at 700 to 1900 K, all returned to it.", "definitions": "The segregation energy is that of the cell with Se on the lowest site found at the interface, less that with it on the lowest found in one side's interior, both in place of Ge or Si. It is negative where the dopant prefers the interface, which reaches from about 3.9 Å under the boundary to 2.7 Å over it. The boundary is the height at which Si₀.₇₅Ge₀.₂₅, below, meets SiO₂. The energies in sites count from that lowest site at the interface. Every cell is neutral and has one dopant, so in an interior too the dopants form a sheet. Its carriers can pass to the other side, 1 to 2 nm away, so that reference isn't a bulk crystal's at a set Fermi level. The shift, or potential step, is the rise that the dopant gives to the bands of SiO₂ against those of Si₀.₇₅Ge₀.₂₅, from the electrostatic potential at each side's deep atoms. Se was also tried in place of O or as an interstitial, with DFT only where the potential put that near the lowest. Sites that replace different atoms are compared at the chemical potentials that the crystals Si, Ge and SiO₂ set, which is the oxygen-poor limit, with silica or germania in the quartz form.", "warnings": ["Some of these results are doubtful; see the notes after them."], "dopant_density_in_1e14_per_cm2": 1.66, "segregation_energy_eV": {"from the interior of Si₀.₇₅Ge₀.₂₅": {"r2SCAN": null, "HSE06": null}, "from the interior of SiO₂": {"r2SCAN": null, "HSE06": null}}, "potential_step_eV": {"r2SCAN": null, "HSE06": null}, "lowest_site_at_the_interface": {"relaxed_in": "r2SCAN", "place": "the third atomic layer of Si₀.₇₅Ge₀.₂₅", "sort": "in place of Ge", "height_over_the_boundary_A": -3.4, "neighbours": "2 Si at 2.34 to 2.36 Å", "replaces_atom": 11, "an_atom_beside_it_bonds_to_one_beside_its_copy_in_the_next_cell": true, "largest_move_of_another_atom_A": 0.8}, "partition_energy_eV": {"inside SiO₂ less inside Si₀.₇₅Ge₀.₂₅": {"r2SCAN": null, "HSE06": null}}, "at_a_lower_density_in_r2SCAN": {"dopant_density_in_1e14_per_cm2": 0.83, "segregation_energy_eV": {"from the interior of Si₀.₇₅Ge₀.₂₅": 0.1, "from the interior of SiO₂": null}, "potential_step_eV": 0.13, "neighbours_at_the_interface": "3 Si at 2.44 to 2.48 Å"}, "over_all_sorts_of_site_in_r2SCAN": {"lowest_sort": {"at the interface": "in place of O", "inside Si₀.₇₅Ge₀.₂₅": "in place of Ge"}, "segregation_energy_eV": {"from the interior of Si₀.₇₅Ge₀.₂₅": -2.0}, "potential_step_eV": -0.03}, "sites": [{"relaxed_in": "r2SCAN", "place": "the interior of Si₀.₇₅Ge₀.₂₅", "sort": "in place of Ge", "height_over_the_boundary_A": -12.8, "neighbours": "3 Si at 2.54 to 2.55 Å and 1 Ge at 2.67 Å", "replaces_atom": 37, "counts_as_the_interface": false, "energy_eV": {"r2SCAN": 0.72, "HSE06": 0.82}}, {"relaxed_in": "r2SCAN", "place": "the interior of Si₀.₇₅Ge₀.₂₅", "sort": "in place of Si", "height_over_the_boundary_A": -11.4, "neighbours": "3 Si at 2.53 to 2.56 Å and 1 Ge at 2.67 Å", "replaces_atom": 36, "counts_as_the_interface": false, "energy_eV": {"r2SCAN": 0.81}, "raises_the_upper_ends_levels_against_the_lowers_by_eV": {"r2SCAN": -0.12}}, {"relaxed_in": "r2SCAN", "place": "the sixth atomic layer of Si₀.₇₅Ge₀.₂₅", "sort": "in place of Ge", "height_over_the_boundary_A": -7.3, "neighbours": "3 Si at 2.52 to 2.56 Å and 1 Ge at 2.68 Å", "replaces_atom": 23, "counts_as_the_interface": false, "energy_eV": {"r2SCAN": 0.78}, "raises_the_upper_ends_levels_against_the_lowers_by_eV": {"r2SCAN": -0.26}}, {"relaxed_in": "r2SCAN", "place": "the third atomic layer of Si₀.₇₅Ge₀.₂₅", "sort": "in place of Si", "height_over_the_boundary_A": -3.4, "neighbours": "2 Si at 2.34 to 2.35 Å", "replaces_atom": 12, "an_atom_beside_it_bonds_to_one_beside_its_copy_in_the_next_cell": true, "largest_move_of_another_atom_A": 0.9, "counts_as_the_interface": true, "energy_eV": {"r2SCAN": 0.14}, "potential_step_eV": {"r2SCAN": null}}, {"relaxed_in": "r2SCAN", "place": "the third atomic layer of Si₀.₇₅Ge₀.₂₅", "sort": "in place of Si", "height_over_the_boundary_A": -3.4, "neighbours": "2 Si at 2.34 to 2.35 Å", "replaces_atom": 10, "an_atom_beside_it_bonds_to_one_beside_its_copy_in_the_next_cell": true, "largest_move_of_another_atom_A": 0.9, "counts_as_the_interface": true, "energy_eV": {"r2SCAN": 0.28}, "potential_step_eV": {"r2SCAN": null}}, {"relaxed_in": "r2SCAN", "place": "the third atomic layer of Si₀.₇₅Ge₀.₂₅", "sort": "in place of Ge", "height_over_the_boundary_A": -3.4, "neighbours": "2 Si at 2.34 to 2.36 Å", "replaces_atom": 11, "an_atom_beside_it_bonds_to_one_beside_its_copy_in_the_next_cell": true, "largest_move_of_another_atom_A": 0.8, "counts_as_the_interface": true, "energy_eV": {"r2SCAN": 0.0, "HSE06": 0.0}, "potential_step_eV": {"r2SCAN": null, "HSE06": null}}, {"relaxed_in": "r2SCAN", "place": "the second atomic layer of Si₀.₇₅Ge₀.₂₅", "sort": "in place of Si", "height_over_the_boundary_A": -1.7, "neighbours": "2 Si at 2.30 to 2.31 Å", "replaces_atom": 8, "an_atom_beside_it_bonds_to_one_beside_its_copy_in_the_next_cell": true, "largest_move_of_another_atom_A": 0.8, "counts_as_the_interface": true, "energy_eV": {"r2SCAN": 0.11, "HSE06": 0.07}, "potential_step_eV": {"r2SCAN": null, "HSE06": null}}, {"relaxed_in": "r2SCAN", "place": "the first atomic layer of Si₀.₇₅Ge₀.₂₅", "sort": "in place of Si", "height_over_the_boundary_A": -0.5, "neighbours": "1 O at 1.81 Å, 1 Si at 2.39 Å and 1 Ge at 2.63 Å", "replaces_atom": 3, "moved_off_that_site_A": 1.2, "largest_move_of_another_atom_A": 0.7, "counts_as_the_interface": true, "energy_eV": {"r2SCAN": 3.57}, "potential_step_eV": {"r2SCAN": 0.09}}, {"relaxed_in": "r2SCAN", "place": "the interface", "sort": "in place of O", "height_over_the_boundary_A": 1.0, "neighbours": "2 Si at 2.24 to 2.27 Å", "replaces_atom": 142, "moved_off_that_site_A": 0.8, "counts_as_the_interface": true, "energy_eV": {"r2SCAN": -1.28, "HSE06": -1.26}, "potential_step_eV": {"r2SCAN": -0.03, "HSE06": -0.02}}, {"relaxed_in": "r2SCAN", "place": "the interface", "sort": "in place of O", "height_over_the_boundary_A": 1.2, "neighbours": "2 Si at 2.23 to 2.26 Å", "replaces_atom": 158, "moved_off_that_site_A": 0.8, "counts_as_the_interface": true, "energy_eV": {"r2SCAN": -1.22}, "potential_step_eV": {"r2SCAN": -0.01}}, {"relaxed_in": "r2SCAN", "place": "the interior of SiO₂", "sort": "in place of Si", "height_over_the_boundary_A": 7.3, "neighbours": "4 O at 1.74 to 1.93 Å", "replaces_atom": 103, "moved_off_that_site_A": 0.4, "largest_move_of_another_atom_A": 0.8, "counts_as_the_interface": false, "energy_eV": {"r2SCAN": 7.84}, "raises_the_upper_ends_levels_against_the_lowers_by_eV": {"r2SCAN": -0.23}}, {"relaxed_in": "r2SCAN", "place": "the interior of SiO₂", "sort": "in place of O", "height_over_the_boundary_A": 8.9, "neighbours": "2 Si at 2.24 to 2.26 Å", "replaces_atom": 146, "moved_off_that_site_A": 1.1, "counts_as_the_interface": false, "energy_eV": {"r2SCAN": -1.17}}, {"relaxed_in": "r2SCAN", "place": "the interior of SiO₂", "sort": "in place of O", "height_over_the_boundary_A": 9.0, "neighbours": "2 Si at 2.24 to 2.26 Å", "replaces_atom": 130, "moved_off_that_site_A": 1.0, "counts_as_the_interface": false, "energy_eV": {"r2SCAN": -1.19}}, {"relaxed_in": "r2SCAN", "place": "the interior of SiO₂", "sort": "in place of Si", "height_over_the_boundary_A": 10.4, "neighbours": "4 O at 1.73 to 1.89 Å", "replaces_atom": 100, "largest_move_of_another_atom_A": 1.1, "counts_as_the_interface": false, "energy_eV": {"r2SCAN": 7.75, "HSE06": 7.63}}], "change_in_an_electrons_potential_energy": {"about": "In r²SCAN, with the dopant on that lowest site: the median over the other atoms in slices of 4 Å, against the deep atoms of Si₀.₇₅Ge₀.₂₅.", "height_over_the_boundary_A": [-29, -27, -22, -18, -14, -10, -6, -2, 2, 6, 10, 14, 17], "eV": [0.0, 0.0, 0.0, 0.0, 0.0, 0.0, 0.01, 0.1, 0.17, 0.16, 0.16, 0.15, 0.15]}, "why_null": ["For r²SCAN's segregation energy from Si₀.₇₅Ge₀.₂₅, HSE06's segregation energy from Si₀.₇₅Ge₀.₂₅, r²SCAN's shift, HSE06's shift and a shift in sites: a site's form may exist only in a dense sheet, and no wider cell bore it out.", "For r²SCAN's segregation energy from SiO₂, HSE06's segregation energy from SiO₂, r²SCAN's partition energy, HSE06's partition energy and the lower density's energy from SiO₂: such values for the interior of SiO₂ missed measurements by 2.5 eV or more, so the calculated energies in the oxide are given only in sites."], "structures": {"about": "Cartesian positions in Å, both relaxed in r²SCAN. The doped one has the lowest site at the interface, and began from PET-MAD's relaxed structure. Atoms count from 1.", "cell": [[7.7711, 0.0, 0.0], [0.0, 7.7711, 0.0], [0.0, 0.0, 60.6034]], "boundary_z": 36.75, "held_atoms": [81, 82, 83, 84, 85, 86, 87, 88, 89, 90, 91, 92, 93, 94, 95, 96, 97, 98, 105, 108, 119, 120, 121, 122, 143, 144, 148, 149, 162], "clean": ["Si 6.078 1.898 36.127", "Si 5.504 5.897 36.236", "Si 1.533 2.021 36.239", "Si 2.359 5.740 36.272", "Ge 5.836 3.930 34.938", "Si 5.748 7.756 34.843", "Ge 1.997 7.765 35.046", "Si 1.937 3.900 34.893", "Ge 3.876 3.869 33.500", "Si 3.837 0.013 33.499", "Ge 0.017 7.734 33.572", "Si 0.004 3.924 33.527", "Si 3.872 1.922 32.124", "Si 3.852 5.846 32.146", "Si 0.005 1.953 32.203", "Si 7.770 5.821 32.138", "Si 5.842 1.911 30.825", "Si 5.811 5.859 30.816", "Si 1.918 1.970 30.807", "Si 1.929 5.806 30.785", "Ge 5.847 3.883 29.454", "Si 5.804 0.002 29.433", "Ge 1.953 0.007 29.431", "Si 1.906 3.882 29.422", "Ge 3.862 3.880 28.041", "Si 3.898 0.006 28.034", "Ge 7.741 7.770 28.027", "Si 0.003 3.886 28.028", "Si 3.880 1.925 26.657", "Si 3.880 5.846 26.668", "Si 7.759 1.962 26.656", "Si 7.761 5.809 26.655", "Si 5.819 1.923 25.308", "Si 5.818 5.848 25.312", "Si 1.935 1.964 25.314", "Si 1.938 5.807 25.317", "Ge 5.842 3.887 23.938", "Si 5.800 -0.001 23.937", "Ge 1.959 -0.001 23.943", "Si 1.917 3.886 23.939", "Ge 3.857 3.885 22.535", "Si 3.897 0.000 22.536", "Ge 7.744 7.770 22.538", "Si 0.013 3.886 22.538", "Si 3.879 1.923 21.163", "Si 3.879 5.848 21.163", "Si 7.766 1.962 21.165", "Si 7.766 5.809 21.164", "Si 5.823 1.923 19.818", "Si 5.823 5.847 19.818", "Si 1.937 1.962 19.817", "Si 1.937 5.809 19.816", "Ge 5.845 3.885 18.445", "Si 5.805 0.000 18.445", "Ge 1.959 0.000 18.444", "Si 1.919 3.885 18.444", "Ge 3.860 3.885 17.041", "Si 3.902 0.000 17.043", "Ge 7.745 0.000 17.041", "Si 0.016 3.885 17.043", "Si 3.882 1.923 15.669", "Si 3.882 5.848 15.670", "Si 7.768 1.963 15.669", "Si 7.768 5.808 15.669", "Si 5.825 1.925 14.323", "Si 5.825 5.846 14.323", "Si 1.940 1.960 14.323", "Si 1.940 5.811 14.323", "Ge 5.845 3.886 12.947", "Si 5.808 0.000 12.954", "Ge 1.960 0.000 12.947", "Si 1.923 3.885 12.955", "Ge 3.858 3.886 11.545", "Si 3.908 0.000 11.554", "Ge 7.743 0.000 11.545", "Si 0.022 3.886 11.554", "Si 3.885 1.919 10.178", "Si 3.885 5.852 10.178", "Si 7.771 1.967 10.179", "Si 7.771 5.805 10.179", "Si 5.828 1.943 8.837", "Si 5.828 5.828 8.837", "Si 1.943 1.943 8.837", "Si 1.943 5.828 8.837", "Ge 5.828 3.886 7.463", "Si 5.828 0.000 7.463", "Ge 1.943 0.000 7.463", "Si 1.943 3.886 7.463", "H 4.639 3.886 6.500", "H 7.017 3.886 6.500", "H 6.982 0.000 6.528", "H 4.674 0.000 6.528", "H 3.132 0.000 6.500", "H 0.754 0.000 6.500", "H 0.789 3.886 6.528", "H 3.097 3.886 6.528", "Si 1.679 1.050 52.481", "Si 4.828 1.709 52.430", "Si 5.708 2.618 49.634", "Si 2.192 5.309 46.961", "Si 3.246 2.500 47.759", "Si 3.583 0.050 45.852", "Si 0.408 5.369 44.372", "Si 7.330 2.585 43.674", "Si 5.673 6.697 53.103", "Si 6.471 5.452 39.114", "Si 0.848 1.687 49.644", "Si 0.660 5.864 52.518", "Si 1.592 6.128 39.198", "Si 4.865 2.544 41.708", "Si 6.780 0.115 45.520", "Si 2.473 6.893 43.010", "Si 6.314 5.527 50.450", "Si 2.009 1.757 41.981", "Si 6.105 2.251 39.030", "Si 1.358 1.457 39.128", "Si 4.096 5.524 40.944", "Si 0.080 6.860 48.335", "H 1.034 1.482 53.723", "H 5.145 3.003 53.045", "H 1.519 4.835 53.103", "H 4.683 6.057 53.972", "O 3.940 5.775 36.702", "O 4.717 2.308 48.401", "O 1.003 2.541 42.951", "O 2.837 7.581 44.433", "O 5.131 1.861 40.260", "O 1.892 7.709 39.144", "O 7.511 1.467 39.168", "O 3.085 1.431 46.548", "O 4.602 4.114 41.515", "O 1.657 0.186 42.106", "O 6.360 3.845 39.051", "O 3.552 1.943 42.427", "O 3.183 6.577 46.803", "O 2.723 5.399 40.089", "O 7.180 4.125 44.143", "O 6.387 6.038 37.602", "O 1.572 5.553 37.682", "O 1.473 5.628 43.175", "O 5.177 0.104 45.642", "O 5.400 1.847 37.623", "O 7.171 6.200 53.504", "O 1.528 7.214 52.289", "O 1.319 5.033 45.647", "O 7.261 1.541 44.912", "O 7.687 1.903 36.373", "O 5.601 0.539 53.247", "O 3.244 1.429 52.516", "O 1.869 2.241 40.446", "O 3.824 6.472 42.227", "O 2.107 2.334 48.888", "O 0.114 5.846 39.786", "O 5.560 4.151 50.108", "O 0.990 1.846 51.244", "O 6.501 6.344 49.065", "O 0.839 0.116 49.308", "O 1.996 2.160 37.808", "O 0.016 5.309 51.121", "O 6.138 2.252 42.645", "O 7.269 6.691 44.551", "O 5.406 6.317 51.535", "O 7.231 2.360 49.160", "O 7.463 7.628 46.965", "O 3.104 4.016 47.231", "O 1.102 5.622 48.117", "O 5.280 6.094 40.001", "O 5.322 1.673 50.885"], "doped": ["Si 6.134 1.885 36.080", "Si 5.461 5.722 36.281", "Si 1.563 1.976 36.185", "Si 2.455 5.601 36.326", "Ge 5.918 3.892 34.814", "Si 5.121 7.775 35.220", "Ge 2.722 7.811 35.461", "Si 1.914 3.873 34.809", "Ge 3.890 3.831 33.442", "Si 3.797 -0.040 33.337", "Se 0.017 7.737 33.284", "Si 0.036 3.916 33.373", "Si 3.868 1.902 32.029", "Si 3.847 5.785 32.034", "Si 0.001 1.926 31.973", "Si 7.763 5.831 31.926", "Si 5.804 1.897 30.668", "Si 5.780 5.829 30.657", "Si 1.949 1.951 30.647", "Si 1.949 5.777 30.627", "Ge 5.839 3.861 29.289", "Si 5.789 -0.019 29.281", "Ge 1.972 -0.016 29.276", "Si 1.906 3.860 29.257", "Ge 3.859 3.864 27.870", "Si 3.900 -0.012 27.862", "Ge 7.742 7.750 27.886", "Si 0.000 3.863 27.868", "Si 3.879 1.908 26.489", "Si 3.880 5.829 26.498", "Si 7.758 1.937 26.500", "Si 7.760 5.792 26.502", "Si 5.821 1.905 25.145", "Si 5.821 5.833 25.149", "Si 1.931 1.945 25.151", "Si 1.934 5.792 25.154", "Ge 5.845 3.870 23.775", "Si 5.801 -0.017 23.771", "Ge 1.956 -0.017 23.777", "Si 1.914 3.870 23.776", "Ge 3.857 3.872 22.373", "Si 3.896 -0.015 22.371", "Ge 7.743 7.757 22.369", "Si 0.013 3.873 22.369", "Si 3.879 1.911 20.997", "Si 3.878 5.833 20.996", "Si 7.765 1.949 20.996", "Si 7.765 5.796 20.994", "Si 5.822 1.912 19.649", "Si 5.822 5.836 19.648", "Si 1.937 1.951 19.647", "Si 1.937 5.797 19.647", "Ge 5.844 3.875 18.273", "Si 5.804 -0.010 18.273", "Ge 1.959 -0.011 18.272", "Si 1.918 3.875 18.272", "Ge 3.859 3.877 16.867", "Si 3.901 -0.008 16.869", "Ge 7.744 -0.008 16.868", "Si 0.015 3.877 16.869", "Si 3.882 1.915 15.493", "Si 3.882 5.841 15.494", "Si 7.768 1.955 15.494", "Si 7.768 5.801 15.494", "Si 5.825 1.919 14.145", "Si 5.825 5.840 14.146", "Si 1.939 1.954 14.146", "Si 1.939 5.805 14.146", "Ge 5.845 3.880 12.767", "Si 5.808 -0.005 12.775", "Ge 1.960 -0.005 12.767", "Si 1.923 3.880 12.775", "Ge 3.858 3.882 11.364", "Si 3.908 -0.003 11.372", "Ge 7.743 -0.003 11.363", "Si 0.022 3.882 11.372", "Si 3.885 1.917 9.995", "Si 3.885 5.849 9.995", "Si 7.771 1.964 9.994", "Si 7.771 5.802 9.994", "Si 5.828 1.943 8.650", "Si 5.828 5.828 8.650", "Si 1.943 1.943 8.650", "Si 1.943 5.828 8.650", "Ge 5.828 3.886 7.276", "Si 5.828 0.000 7.276", "Ge 1.943 0.000 7.276", "Si 1.943 3.886 7.276", "H 4.639 3.886 6.313", "H 7.017 3.886 6.313", "H 6.982 0.000 6.342", "H 4.674 0.000 6.342", "H 3.132 0.000 6.313", "H 0.754 0.000 6.313", "H 0.789 3.886 6.342", "H 3.097 3.886 6.342", "Si 1.679 1.050 52.481", "Si 4.828 1.709 52.430", "Si 5.707 2.623 49.633", "Si 2.190 5.317 46.947", "Si 3.245 2.510 47.757", "Si 3.575 0.064 45.837", "Si 0.411 5.373 44.357", "Si 7.338 2.583 43.647", "Si 5.673 6.697 53.103", "Si 6.533 5.473 39.168", "Si 0.848 1.692 49.640", "Si 0.660 5.864 52.518", "Si 1.632 6.200 39.175", "Si 4.869 2.555 41.681", "Si 6.772 0.118 45.501", "Si 2.478 6.906 42.998", "Si 6.315 5.531 50.447", "Si 2.022 1.759 41.949", "Si 6.190 2.308 39.066", "Si 1.373 1.493 39.092", "Si 4.115 5.551 40.951", "Si 0.074 6.869 48.322", "H 1.034 1.482 53.723", "H 5.145 3.003 53.045", "H 1.519 4.835 53.103", "H 4.683 6.057 53.972", "O 3.984 5.193 36.786", "O 4.716 2.314 48.398", "O 1.012 2.530 42.927", "O 2.815 7.609 44.422", "O 5.138 1.889 40.223", "O 1.984 7.770 39.033", "O 7.529 1.411 39.174", "O 3.082 1.441 46.545", "O 4.582 4.123 41.507", "O 1.678 0.183 42.059", "O 6.562 3.864 39.269", "O 3.563 1.938 42.399", "O 3.180 6.585 46.784", "O 2.745 5.474 40.089", "O 7.192 4.123 44.117", "O 6.390 5.905 37.609", "O 1.580 5.540 37.694", "O 1.477 5.643 43.162", "O 5.168 0.114 45.618", "O 5.550 2.084 37.600", "O 7.171 6.200 53.504", "O 1.528 7.214 52.289", "O 1.320 5.034 45.632", "O 7.259 1.540 44.886", "O 7.743 1.612 36.152", "O 5.601 0.539 53.247", "O 3.244 1.429 52.516", "O 1.885 2.261 40.418", "O 3.849 6.483 42.249", "O 2.108 2.344 48.888", "O 0.149 6.019 39.783", "O 5.560 4.157 50.105", "O 0.990 1.843 51.242", "O 6.500 6.351 49.063", "O 0.838 0.124 49.291", "O 1.880 2.287 37.770", "O 0.016 5.312 51.119", "O 6.148 2.261 42.611", "O 7.261 6.687 44.540", "O 5.406 6.317 51.535", "O 7.231 2.367 49.160", "O 7.449 7.634 46.951", "O 3.103 4.026 47.228", "O 1.096 5.632 48.100", "O 5.314 6.108 40.021", "O 5.321 1.677 50.883"]}, "notes_on_the_results": {"warnings": ["At the interface r²SCAN puts Se 1.28 eV lower in place of O, so the main values aren't those of its lowest site.", "On one or more of the main sites, an atom beside Se bonds to one beside its copy in the next cell. A lone dopant may not be able to take that form, so any values at the lower density are the better guide.", "A form of the main sites' sort that r²SCAN puts up to 0.3 eV lower was set aside, in which an atom beside Se bonds to one beside its copy in the next cell. Where such forms were tried in a wider cell of bulk-like Si, they didn't survive."]}, "run_times": ["r²SCAN relaxation in our DFT code, 81 runs (168 to 336 atoms): 110 to 1,307 s each on 16 vCPUs (AMD EPYC, Intel Xeon).", "search of the dopant's sites with the learned potential PET-MAD (168 atoms): 610 s on 16 vCPUs (Intel Xeon).", "r²SCAN single point in our DFT code, 34 runs (2 to 336 atoms): 8 to 348 s each on 16 vCPUs (AMD EPYC).", "HSE06 single point in our DFT code, 6 runs (168 atoms): 171 to 246 s each on 32 vCPUs (AMD EPYC).", "HSE06 single point in our DFT code, 9 runs (2 to 168 atoms): 9 to 173 s each on 16 vCPUs (AMD EPYC).", "r²SCAN single point in our DFT code, 3 runs (336 atoms): 316 to 367 s each on 32 vCPUs (AMD EPYC).", "r²SCAN band edges of a bulk crystal in our DFT code, 2 runs (8 atoms): 6 to 10 s each on 16 vCPUs (AMD EPYC).", "HSE06 band edges of a bulk crystal in our DFT code (8 atoms): 12 s on 16 vCPUs (AMD EPYC)."]}